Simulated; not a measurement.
{"formula": "SrMg2Sn2", "space_group": "I4/mmm", "property": "relaxed structure and formation energy", "method": {"name": "r²SCAN", "program": "dft", "known_error": "On alloys and other crystals with few anions or none in our tests, it missed measured formation enthalpies by 0.05 eV per atom and volumes by 1.5% on average. Its competing phases and elements may have used any of our builds. Put on one zero, their energies agreed within 0.13 meV per atom in nine of ten, but about one magnetic run in fifty ended in another state."}, "notes": ["A learned potential took the relaxation's first steps, and DFT finished it. No distortion of lower symmetry was looked for, except any that an order of spins or orbitals brings, so the crystal may be unstable against one.", "The values with spin–orbit coupling rest on a further run, with no atom moved. All the others leave it out.", "The hull is built from a list of measured and predicted phases of these elements, in the same method. Most of those were relaxed by a learned potential and then loosely by DFT, which in a few left the potential's cell as it was.", "The states at the Fermi level are averaged over about 0.1 eV.", "The formation energy is relative to fcc Sr (ferromagnetic in r²SCAN, unlike the real metal; the moments lower that metal by about 8 meV per Sr atom), hcp Mg and grey Sn.", "r²SCAN puts grey tin, the reference for Sn, about 0.1 eV per atom too far below white tin, the metal (against the real difference in Mehl et al., arXiv:2010.07168). So a metal's formation energy can be about 0.1 eV too high for each Sn atom, as our fit to measured intermetallics also finds, with a wide scatter. That changes its energy above the hull only where elemental Sn is a competing phase."], "caution": "Some of these results are doubtful; see the notes after them.", "values": {"formation_energy_eV_per_atom": -0.506, "energy_above_hull_meV_per_atom": 0, "cohesive_energy_eV_per_atom": 2.85, "band_gap_eV": 0.0, "states_at_fermi_level_per_eV_per_atom": 0.25, "unenhanced_sommerfeld_coefficient_mJ_per_K2_per_mol_of_atoms": 0.59, "density_g_per_cm3": 4.41, "volume_Å3_per_atom": 28.16, "magnetic_order": "none", "formation_energy_with_spin_orbit_eV_per_atom": -0.508, "band_gap_with_spin_orbit_eV": 0.0, "states_at_fermi_level_with_spin_orbit_per_eV_per_atom": 0.26, "dimensions_of_bonding": 3, "is_polar": false, "nearest_neighbours_Å": {"Sn–Sn": 2.88, "Mg–Sn": 2.9, "Sr–Sn": 3.67}, "neighbours": {"Sr": "8 Sn at 3.67 Å and 8 Mg at 3.91 Å", "Mg": "4 Sn at 2.90 Å, 4 Mg at 3.37 Å and 4 Sr at 3.91 Å", "Sn": "1 Sn at 2.88 Å, 4 Mg at 2.90 Å and 4 Sr at 3.67 Å"}, "lowest_mixture_of_other_formulas": [{"formula": "SrMg4Sn3", "space_group": "P4/mmm", "share_of_atoms": 0.533, "formation_energy_eV_per_atom": -0.411, "structure_is_from": "OQMD"}, {"formula": "Sr3Mg4Sn4", "space_group": "Immm", "share_of_atoms": 0.367, "formation_energy_eV_per_atom": -0.601, "structure_is_from": "Alexandria"}, {"formula": "SrSn2", "space_group": "P6_3mc", "share_of_atoms": 0.1, "formation_energy_eV_per_atom": -0.604, "structure_is_by_analogy": true}], "energy_above_that_mixture_meV_per_atom": -6}, "structure": {"cell": {"a": 4.766, "c": 12.398}, "sites": [["Sr", "2a", 0, 0, 0], ["Mg", "4d", 0, 0.5, 0.25], ["Sn", "4e", 0, 0, 0.3837]], "relaxed_in": "r²SCAN", "before_relaxation": {"source": "a calculated one from the Alexandria database", "space_group": "I4/mmm", "cell": {"a": 4.774, "c": 12.54}, "sites": [["Sr", "2a", 0, 0, 0], ["Mg", "4d", 0, 0.5, 0.25], ["Sn", "4e", 0, 0, 0.3844]]}}, "notes_on_the_results": {"notes": ["Another structure of this formula, one built by analogy with a form of BaMg₂Sn₂, in space group P4/nmm, lies 4 meV per atom above the crystal, which counts as a tie, and has nearly the same volume.", "The relaxed crystal is itself among the listed phases, one from OQMD.", "No moments survive from a start with parallel spins.", "Its electrons could fill whole bands, but these overlap the next by at least 1.06 eV."]}, "run_times": {"relaxation_and_ground_state": ["The learned potential PET-MAD, first guess at the structure, which DFT may not use (5 atoms): 20 s on 4 vCPUs (AMD EPYC).", "r²SCAN single point, 4 runs (5 atoms): from 6 s (243 k-points, light settings) to 12 s (800 k-points) on 4 vCPUs (AMD EPYC), summing to 34 s.", "r²SCAN relaxation (5 atoms, 256 k-points, 5 steps): 13 s on 4 vCPUs (AMD EPYC).", "r²SCAN single point with band energies (5 atoms, 400 k-points, bands at 153 k-points): 12 s on 4 vCPUs (AMD EPYC).", "r²SCAN single point with density of states (5 atoms, 147 k-points, 1,176-point k-mesh for the density of states): 13 s on 4 vCPUs (AMD EPYC).", "r²SCAN+SOC single point with density of states (5 atoms, 147 k-points, 1,176-point k-mesh for the density of states): 14 s on 16 vCPUs (AMD EPYC).", "Together these used 9.9 vCPU-minutes."]}}